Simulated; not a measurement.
{"formula": "InPaGe2O8", "space_group": "I-4m2", "property": "refractive index and optical absorption", "method": {"name": "r²SCAN by independent particles, moved to HSE06's gap, without excitons, local fields, phonons or spin–orbit coupling", "program": "dft", "known_error": "In our tests on 54 crystals with direct gaps over 1.2 eV, it missed the refractive index measured below the gap by 3% on average, while Abbe numbers were about a quarter too high, and absorption near the edge was often only half the measured."}, "notes": ["If p, d or f levels of Pa form a band edge, spin–orbit coupling mixes them, which can brighten a weak or forbidden transition, though not one that parity forbids. r²SCAN misplaces the f levels of Pa, so the transitions from or to them are unreliable.", "The onsets share the error of HSE06's gap. In our three tests on gaps that end in an empty f level, HSE06 without spin–orbit coupling lay 0 to 1.1 eV above the measured optical gap.", "Coordinates of k are in the reciprocal axes of the conventional cell.", "The remaining notes are on the crystal's structure and ground state.", "Few compounds of Pa have been made, so a missing competing phase is likelier than usual.", "Where empty 5f levels set the gap, that in r²SCAN can be far narrower than a hybrid functional's, and we haven't tested it against measurement.", "With spin–orbit coupling a gap in r²SCAN is usually too narrow, so it needn't be nearer the real one than the gap without."], "caution": "Some of these results are doubtful; see the notes after them.", "structure": {"cell": {"a": 6.887, "c": 6.442}, "sites": [["In", "2a", 0, 0, 0], ["Pa", "2c", 0, 0.5, 0.25], ["Ge", "2b", 0, 0, 0.5], ["Ge", "2d", 0, 0.5, 0.75], ["O", "8i", 0.1872, 0, 0.6821], ["O", "8i", 0.3133, 0, 0.0635]], "relaxed_in": "r²SCAN", "starting_structure": "a calculated one from the Alexandria database"}, "values": {"refractive_index_at_long_wavelengths": 1.97, "electronic_permittivity": 3.88, "refractive_index_at_589_nm": 2.01, "refractive_index_at_589_nm_by_polarisation": {"across c": 1.99, "along c": 2.06}, "birefringence_at_long_wavelengths": 0.063, "birefringence_at_589_nm": 0.066, "abbe_number": 30, "onset_of_direct_absorption_at_1_per_μm_eV": 4.82, "onset_above_band_gap_eV": 0.1, "onset_of_direct_absorption_at_10_per_μm_eV": 4.89, "direct_absorption_at_589_nm_per_μm": 0, "efficiency_of_an_ideal_solar_cell_0.5_μm_thick_by_direct_absorption_percent": 0.0}, "ground_state": {"method": "r²SCAN", "program": "dft", "energy_above_hull_meV_per_atom": 47, "magnetic_order": "none"}, "notes_on_the_results": {"notes": ["Every transition is moved up by 1.17 eV, which makes the least direct gap 4.82 eV, as in HSE06. The band gap in HSE06 is 4.71 eV, and without phonons nothing is absorbed between the two.", "The transition across r²SCAN's least direct gap, at a point near k = (0.14, 0, 0.53), is weak: its Kane energy 2|p|²/m is 0.19 eV, as a mean over polarisations (0.28 across c and 0.00 along c). No transition at that point up to 3.0 eV higher has a mean Kane energy of 1 eV. But absorption is strong just above that gap, so the transition across the least direct gap doesn't describe the edge.", "The polarisations' onsets lie close together: their spread, from where one reaches 1 per μm to where all do, is 0.06 eV.", "Up to 12 eV, the mean ε₂, smoothed by 0.1 eV, has peaks of 4.4 at 5.7 eV, 3.2 at 9.1 eV and 4.0 at 10.2 eV.", "Spin–orbit coupling, which is left out, narrows the least direct gap by 0.09 eV, and may move the onsets by as much."]}, "run_times": {"this_property": ["HSE06 single point with band energies (12 atoms, 32 k-points, bands at 3 k-points): 36 s on 16 vCPUs (Intel Xeon).", "r²SCAN single point with independent-particle optics (12 atoms, 5×5×5 k-mesh, 98 bands, k·p interpolation between the k-points): 56 s on 4 vCPUs (Intel Xeon).", "r²SCAN single point with independent-particle optics (12 atoms, 5×5×5 k-mesh, 1 k-point for the optics, 33 empty bands): 21 s on 4 vCPUs (Intel Xeon).", "Together these used 15 vCPU-minutes."]}}